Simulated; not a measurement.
{"formula": "Fe4Co3Ir", "space_group": "P4/mmm", "property": "band gap", "method": {"name": "HSE06, without phonons or spin–orbit coupling", "program": "dft", "known_error": "In our tests HSE06 closed several narrow gaps, of up to 0.3 eV, and an optical one of 0.75 eV. A zero can also be false where the real crystal has a lower symmetry."}, "notes": ["The remaining notes are on the crystal's structure and ground state.", "r²SCAN puts the magnetic metals Cr, Fe and Co too low in energy beside many of their compounds, so one that has been made can seem unstable, most of all where that element is among its competing phases.", "The magnetic orders were compared without spin–orbit coupling, which is strong on Ir, and can change which is lowest.", "r²SCAN can give a metal moments that are too large, or that the real one lacks, and can choose the wrong order."], "structure": {"cell": {"a": 4.079, "c": 5.796}, "sites": [["Fe", "4i", 0, 0.5, 0.2407], ["Co", "1a", 0, 0, 0], ["Co", "1b", 0, 0, 0.5], ["Co", "1c", 0.5, 0.5, 0], ["Ir", "1d", 0.5, 0.5, 0.5]], "relaxed_in": "r²SCAN", "starting_structure": "a calculated one from the Alexandria database"}, "values": {"band_gap_eV": 0.0}, "ground_state": {"method": "r²SCAN", "program": "dft", "energy_above_hull_meV_per_atom": 13, "band_gap_eV": 0.0, "band_gap_with_spin_orbit_eV": 0.0, "magnetic_order": "ferromagnetic"}, "notes_on_the_results": {"notes": ["Neither spin has a gap at the Fermi level in HSE06."]}, "run_times": {"this_property": ["HSE06 single point with band energies (8 atoms, 245 k-points, bands at 12 k-points, spin-polarised): 47 s on 16 vCPUs (AMD EPYC).", "HSE06 single point (8 atoms, 245 k-points, spin-polarised): 31 s on 16 vCPUs (AMD EPYC).", "Together these used 21 vCPU-minutes."]}}